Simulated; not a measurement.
{"formula": "RbZnIBr2", "space_group": "P2_1/m", "property": "spin–orbit splittings at the band edges", "method": {"name": "r²SCAN with spin–orbit coupling", "program": "dft", "known_error": "In our tests on 11 semiconductors with no atom heavier than tellurium, r²SCAN's split-off energies were typically 5% under the measured ones (in Carrier and Wei, arXiv:cond-mat/0403409), while its gaps are usually too narrow, and its spin splittings have had only one test against measurement (Sakano et al., arXiv:1205.3005)."}, "notes": ["The bands, and so the gap, were made self-consistent with spin–orbit coupling, with no atom moved.", "The crystal has an inversion, which with time reversal keeps every level twofold, so no band's spins are split.", "The remaining notes are on the crystal's structure and ground state.", "The gap of a halide in r²SCAN+rVV10 is typically 25 to 35% too narrow, by our tests.", "With spin–orbit coupling a gap in r²SCAN+rVV10 is usually too narrow, so it needn't be nearer the real one than the gap without."], "values": {"r²SCAN_gap_without_the_coupling_eV": 4.09, "r²SCAN_gap_with_the_coupling_eV": 3.89, "valence_top_at": "Γ", "conduction_bottom_at": "Γ", "valence_spin_splitting_meV": 0, "valence_spin_splitting_coefficient_α_eV_Å": 0, "conduction_spin_splitting_meV": 0, "conduction_spin_splitting_coefficient_α_eV_Å": 0}, "structure": {"cell": {"a": 7.85, "b": 6.133, "c": 7.783, "beta": 102.48}, "sites": [["Rb", "2e", 0.1939, 0.25, 0.3002], ["Zn", "2e", 0.4256, 0.25, 0.8434], ["I", "2e", 0.0933, 0.25, 0.7674], ["Br", "2e", 0.5749, 0.25, 0.1422], ["Br", "2e", 0.5953, 0.25, 0.6308]], "relaxed_in": "r²SCAN+rVV10", "starting_structure": "a calculated one from the Alexandria database"}, "ground_state": {"method": "r²SCAN+rVV10", "program": "dft", "energy_above_hull_meV_per_atom": 43, "magnetic_order": "none"}, "notes_on_the_results": {"notes": ["Without the coupling, neither edge is a threefold level that lies clear of the other bands, so no split-off energy is given."]}, "run_times": {"this_property": ["r²SCAN single point, 2 runs (10 atoms): 13 s (24 k-points) and 27 s (96 k-points) on 4 vCPUs (Intel Xeon).", "r²SCAN single point with band energies (10 atoms, 24 k-points, bands at 91 k-points): 5 s on 16 vCPUs (AMD EPYC).", "r²SCAN single point with band energies, 2 runs (10 atoms, 24 k-points): 13 s (bands at 11 k-points) and 14 s (bands at 8 k-points) on 4 vCPUs (Intel Xeon).", "r²SCAN+SOC single point with band energies (10 atoms, 24 k-points, with a search for the band edges over many further k-points): 17 s on 16 vCPUs (Intel Xeon).", "Together these used 10 vCPU-minutes."]}}